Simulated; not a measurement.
{"property": "capture of carriers at a defect's level", "host": "3C-SiC", "formula": "SiC", "space_group": "F-43m", "defect": "Be on a site of Si", "symbol": "Be_Si", "level": "(-1/-2)", "series": ["Capture at the levels of Be_Si in 3C-SiC", "Capture at the (-1/-2) level of Be_Si in 3C-SiC, alone and with a neighbouring defect", "Capture at the (-1/-2) level of defects on a site of Si in 3C-SiC", "Capture at the (-1/-2) level of Be on a group-IV site, in several hosts"], "method": "Every value is calculated by DFT, and not measured, in our plane-wave PAW DFT code. Each is under its method's name: the screened hybrid HSE06; DD-r²SCAN, which is r²SCAN with a share of 1/ε∞ = 0.153 of unscreened exact exchange; the middle-range hybrid HISS; or plain r²SCAN, whose gap is too narrow. The cell has 216 sites, on r²SCAN's lattice, with a shifted 2×2×2 k-mesh and smooth cutoffs centred on 390 eV (HSE06, DD-r²SCAN, HISS and r²SCAN). Each charge's start came from a search of many sites, shapes and spins in r²SCAN and HSE06, on an earlier build. HSE06 relaxed those starts. To find two states that a downhill path joins, one charge's structure is then given the other charge and relaxed. Each method relaxed both states at those spins, and followed each along the line through the minima, with closed shells kept unpolarised. Lower electronic states were searched for at both minima's structures, and not at the other points. The points take a looser SCF tolerance than the default, which moved a test's energy by under 0.2 meV. Where the carrier leaves its orbital on the defect, the difference of the two curves is extended as a straight line. Levels have Kumagai and Oba's correction (Phys. Rev. B 89, 195205), and count from that method's own band edges. The ions beyond the cell are added, as a second vibration that a point charge displaces, to the relaxation energies, Huang–Rhys factors, light, barriers and cross-sections. Cross-sections follow Alkauskas, Yan and Van de Walle (Phys. Rev. B 90, 075202), on each method's anharmonic curves. All take HSE06's electron–phonon coupling with the bands within 26 meV of the edge, uncorrected for the cell's charge, and a point charge's Sommerfeld factor at HSE06's harmonic mean mass. That analysis is by our own code. There is no spin–orbit coupling, dispersion term, vibrational entropy or narrowing of the gap by vibrations.", "lab_check": {"result": "This kind missed most of the marks that were set before it was compared with measurements. Only its levels passed. The figures are HSE06's, mostly for Si, Ge and GaN, and no gate oxide or silicon nitride was checked.", "levels": "Passed in HSE06 and DD-r²SCAN, and missed in the other two. 55 of 57 were found, and missed by 0.13 eV on average (10% of the gap), and by up to 0.67. DD-r²SCAN's missed by 0.13, HISS's by 0.18 and r²SCAN's by 0.28. Differences within a host missed by 0.14 eV, which is 90% of their mean size, though those over 0.2 eV had the right sign in 93% of pairs. The only three in oxides (Ga₂O₃ and ZnO) were all about 0.4 eV too shallow (34 to 71% of their depth). HSE06's gaps of GaN and AlN are 8% too narrow, and the other hybrids' 5 to 16% too wide. Oxides' gaps may be further off.", "relaxation_energies": "Missed. 20 were too large by 0.17 eV on average (53% of the measured mean), as an offset and not a factor, and the other hybrids' were larger still. In GaN about 0.07 eV of that comes from how the measured ones are defined. Changes within a host were good to 28%, and those over 0.1 eV had the right sign in 96% of pairs. Ten phonon energies were 37% too low, largely as they leave out the ions beyond the cell.", "light": "Missed. All 16 energies were too low, by 0.45 eV on average (17%; DD-r²SCAN's missed by 12% and HISS's by 11%) and by up to 1.3 in ZnO, though changes over 0.2 eV within a host all had the right sign. Ten widths in GaN were within 11% on average, but their order was unreliable.", "cross_sections": "Missed badly. 30 of 44 got a value. The 16 that release under three times their relaxation energy were off by a median factor of 10, and by up to 10⁵. The other 14 were off by a median factor of about 6,000, and by up to 10¹⁰ or more, nearly all too low, as were all 7 at attractive centres.", "barriers": "Missed. The cross-sections' own had a value for only 11, which missed by 0.02 eV on average, or as much as their size. Of the 16 classical barriers on the curves, 8 were under 0.1 eV, and the rest were 0.12 to 2.3 eV. So a high barrier or a small cross-section here doesn't show that the real capture is slow."}, "known_error": "A random sample, of 69 levels of 25 defects, was repeated in HSE06 in a cell about twice as large, at one k-point. In gaps over 2 eV the levels moved by 0.3% of the gap on average, the relaxation energies by 1.5% of their mean and the barriers by 5% of theirs. In narrower gaps those were 1.3%, 7% and 27%, the last mostly in a few cases. Cross-sections typically moved under twofold, but at worst by over 10⁵ (in Ge). By the later, fuller set of those repeats, about one in nine distances between the minima, and one in seven Huang–Rhys factors, moved by 10% or more. Searching 26 crossings in all coordinates changed their barriers by about 20% of their mean, and lowered 5 by over 0.1 eV. In a small cell, VASP's HSE06 repeated 172 sums of the two relaxation energies to 0.3% of their mean in the wider gaps, and to 0.5% in the narrower. In one more it ended in another electronic state, and was 55% higher. A barrier that rests on an extended curve is rough. Searching 61 defects again, with three times the random moves, found a lower state at 7 of their 183 stable charges (4%).", "definitions": "Q is the mass-weighted distance along the straight line from the higher charge's minimum (x = 0) to the lower's (x = 1). A charge's relaxation energy is its energy at the other's structure above its own minimum. Its phonon energy is from the cell's curvature along Q about that minimum, and its Huang–Rhys factor counts the phonons in its relaxation. A barrier on the curves is the least classical energy at which the two states meet, with the carrier at its band's edge. Tunnelling or a crossing off the line can make a real activation energy far lower, and a repulsive centre's field adds to it. Marcus's is (released − λ)²/4λ, for the mean relaxation energy λ, where the two are within twofold. A capture is inverted if it releases more than the final charge's relaxation energy. Light's energies are vertical ones, between the level and that band's edge. They're given where they lie in the gap and both charges keep the carrier on the defect, and don't show that it glows. A width is at half height, for a Gaussian. It takes one vibration along the line for all those in the cell, and so is narrower than they would give wherever soft and stiff ones both take part. A cross-section is for direct capture by many phonons alone, into one final structure, and is the coefficient over √(3kT/m), with the density-of-states mass. It leaves out capture through excited or hydrogen-like states, other vibrations, Auger capture and light, so a real one can be far larger. The carrier is taken to be in its band, though many oxides trap holes by themselves. A host's atom between the sites, with an empty site beside it, has sometimes just swung aside by about 1 Å, with its bonds whole. A small v is a vacancy.", "band_gap_eV": {"HSE06": 2.23, "DD-r²SCAN": 2.6, "HISS": 2.75, "r²SCAN": 1.72}, "level_above_valence_band_eV": {"HSE06": 1.22, "DD-r²SCAN": 1.41, "HISS": 1.58, "r²SCAN": 0.9}, "distance_between_the_minima_u½Å": {"HSE06": 1.15, "DD-r²SCAN": 1.21, "HISS": 1.32, "r²SCAN": 1.06}, "longest_move_of_an_atom_Å": {"HSE06": 0.25, "DD-r²SCAN": 0.27, "HISS": 0.29, "r²SCAN": 0.23}, "part_of_each_relaxation_energy_from_ions_beyond_the_cell_eV": 0.08, "states": [{"charge": -1, "net_spin_μB": 1, "structure_in_HSE06": "One Be lies on a 4-fold site of Si, with 4 C at 1.82 to 2.31 Å.", "relaxation_is_a_rough_one_from_an_extended_curve_in": "r²SCAN", "relaxation_energy_eV": {"HSE06": 0.53, "DD-r²SCAN": 0.58, "HISS": 0.75, "r²SCAN": 0.41}, "phonon_energy_meV": {"HSE06": 54, "DD-r²SCAN": 55, "HISS": 57, "r²SCAN": 52}, "Huang_Rhys_factor": {"HSE06": 9.0, "DD-r²SCAN": 9.8, "HISS": 12.0, "r²SCAN": 7.0}}, {"charge": -2, "net_spin_μB": 0, "structure_in_HSE06": "One Be lies on a 4-fold site of Si, with 4 C at 1.90 Å.", "relaxation_energy_eV": {"HSE06": 0.74, "DD-r²SCAN": 0.79, "HISS": 0.89, "r²SCAN": 0.64}, "phonon_energy_meV": {"HSE06": 74, "DD-r²SCAN": 74, "HISS": 73, "r²SCAN": 74}, "Huang_Rhys_factor": {"HSE06": 9.5, "DD-r²SCAN": 10.0, "HISS": 12.0, "r²SCAN": 8.3}}], "electron_capture": {"reaction": "Be_Si(-1) + e⁻ → Be_Si(-2)", "centre": "repulsive", "energy_released_eV": {"HSE06": 1.01, "DD-r²SCAN": 1.19, "HISS": 1.17, "r²SCAN": 0.82}, "barrier_on_the_curves_eV": {"HSE06": 0.02, "DD-r²SCAN": 0.05, "HISS": 0.02, "r²SCAN": 0.01}, "Marcus's_barrier_eV": {"HSE06": 0.05, "DD-r²SCAN": 0.09, "HISS": 0.04, "r²SCAN": 0.04}, "emitted_light_eV": {"HSE06": 0.27, "DD-r²SCAN": 0.4, "HISS": 0.28, "r²SCAN": 0.18}, "absorbed_light_that_frees_the_carrier_eV": {"HSE06": 1.54, "DD-r²SCAN": 1.78, "HISS": 1.92}, "direct_multiphonon_cross_section_at_300_K_cm²": {"HSE06": 1.3e-18, "DD-r²SCAN": 7.8e-19, "HISS": 1.5e-18, "r²SCAN": 1.4e-18}, "its_range_among_the_hybrids_in_decades": 0.3, "in_HSE06": {"coupling_eV_per_u½Å": 0.0067, "coupling_taken_at": "Be_Si(-2)", "Sommerfeld_factor_at_300_K": 0.018, "coefficient_at_300_K_cm³_per_s": 2.6e-11, "cross_section_cm²": {"150 K": 3.8e-19, "450 K": 2.1e-18}, "its_activation_energy_near_300_K_eV": 0.04}}, "hole_capture": {"reaction": "Be_Si(-2) + h⁺ → Be_Si(-1)", "centre": "attractive", "energy_released_eV": {"HSE06": 1.22, "DD-r²SCAN": 1.41, "HISS": 1.58, "r²SCAN": 0.9}, "barrier_rests_on_an_extended_curve_in": "HSE06, DD-r²SCAN, HISS and r²SCAN", "Marcus's_barrier_eV": {"HSE06": 0.13, "DD-r²SCAN": 0.19, "HISS": 0.18, "r²SCAN": 0.07}, "emitted_light_eV": {"HSE06": 0.69, "DD-r²SCAN": 0.82, "HISS": 0.84}, "its_width_at_0_K_eV": {"HSE06": 0.39, "DD-r²SCAN": 0.39, "HISS": 0.46}, "absorbed_light_that_frees_the_carrier_eV": {"HSE06": 1.96, "DD-r²SCAN": 2.2, "HISS": 2.48, "r²SCAN": 1.55}, "doubts_on_the_cross_section": "An attractive centre often captures much faster through its hydrogen-like states. A value over 2.5e-14 cm² passes what s-wave scattering allows at 300 K, so it only shows that the capture is very fast.", "direct_multiphonon_cross_section_at_300_K_cm²": {"HSE06": 7.5e-15, "DD-r²SCAN": 1.6e-15, "HISS": 5e-15, "r²SCAN": 5e-14}, "its_range_among_the_hybrids_in_decades": 0.7, "in_HSE06": {"coupling_eV_per_u½Å": 0.085, "coupling_taken_at": "Be_Si(-1)", "Sommerfeld_factor_at_300_K": 22.0, "coefficient_at_300_K_cm³_per_s": 6.6e-08, "cross_section_cm²": {"150 K": 1.3e-14, "450 K": 7e-15}, "its_activation_energy_near_300_K_eV": -0.01}}, "agreement_between_methods": {"the_level_lies": {"in the gap's upper half": "HSE06, DD-r²SCAN, HISS and r²SCAN"}, "the_lower_barrier_on_the_curves_is": {"the electron's": "HSE06, DD-r²SCAN, HISS and r²SCAN"}, "the_electron's_capture_is": {"inverted": "HSE06, DD-r²SCAN, HISS and r²SCAN"}, "the_hole's_capture_is": {"inverted": "HSE06, DD-r²SCAN, HISS and r²SCAN"}, "range_of_λ_among_the_hybrids_as_percent_of_its_mean": 26}, "atoms_in_HSE06": {"orbital_that_takes_the_carrier": "By Löwdin's projections at x = 0.5 and one k-point, which can make like atoms differ, it has 50% on C4 (mostly p), and 6% on the half of the atoms that is furthest from the defect.", "bonds_and_near_distances_that_change_most_Å_from_-1_to_-2": ["C4–Be1 2.307 → 1.902", "C1–Be1 1.822 → 1.902", "C2–Be1 1.822 → 1.902", "C3–Be1 1.822 → 1.902", "Si1–C2 1.858 → 1.835", "Si2–C3 1.858 → 1.835"], "columns": "atom | place at x = 0, in Å from the defect's middle | move to x = 1, in Å | moments at x = 0 and 1, in μB | Bader charges likewise", "nearest_atoms": ["Be1 | 0.00 0.00 0.00 | 0.14 0.14 0.14 | 0.05 0.00 | 1.65 1.65", "C1 | -0.94 -0.94 1.24 | -0.01 -0.01 0.00 | 0.03 0.00 | -2.87 -2.87", "C2 | 1.24 -0.94 -0.94 | 0.00 -0.01 -0.01 | 0.03 0.00 | -2.87 -2.87", "C3 | -0.94 1.24 -0.94 | -0.01 0.00 -0.01 | 0.03 0.00 | -2.87 -2.87", "C4 | 1.33 1.33 1.33 | -0.09 -0.09 -0.09 | 0.48 0.00 | -2.34 -2.87", "Si1 | 0.16 -2.01 -2.01 | 0.01 0.01 0.01 | 0.01 0.00 | 2.85 2.85", "Si2 | -2.01 0.16 -2.01 | 0.01 0.01 0.01 | 0.01 0.00 | 2.85 2.85", "Si3 | 2.33 2.33 0.12 | -0.04 -0.04 0.04 | 0.04 0.00 | 2.86 2.85"]}, "curves_in_HSE06": {"columns": "x | Q in u½Å | the cell's energy in eV above its own minimum, of Be_Si(-1) | of Be_Si(-2). Brackets mark a point that the curve leaves out, as one charge's electrons are changing their state there or before it, and a dash one that wasn't obtained.", "points": ["-2.28 | -2.62 | 2.600 | (5.002)", "-1.68 | -1.94 | 1.405 | 3.621", "-1.12 | -1.29 | 0.608 | 2.436", "-0.55 | -0.64 | 0.145 | 1.423", "0.00 | 0.00 | 0.000 | 0.656", "0.25 | 0.29 | 0.029 | 0.391", "0.50 | 0.58 | 0.115 | 0.185", "0.75 | 0.87 | 0.257 | 0.050", "1.00 | 1.15 | 0.453 | 0.000", "1.43 | 1.65 | (0.566) | 0.187", "1.74 | 2.01 | – | 0.654", "2.03 | 2.34 | – | 1.462", "2.29 | 2.64 | – | 2.675"]}, "host_crystal": {"primitive_cell_Å": ["2.1783 -2.1783 0.0000", "-2.1783 0.0000 -2.1783", "2.1783 2.1783 0.0000"], "supercell_matrix": [[-3, 0, 3], [-3, 0, -3], [-3, -6, -3]], "nearest_image_Å": 13.1, "means_over_directions_in_r²SCAN": {"optical_permittivity": 6.55, "static_permittivity": 9.86, "mean_longitudinal_optical_phonon_meV": 121}, "masses_of_one_band_and_valley_in_HSE06": {"electron": {"density_of_states": 0.32, "harmonic_mean": 0.28}, "hole": {"density_of_states": 1.7, "harmonic_mean": 0.46}}}, "run_times": ["HSE06 relaxation and search for lower electronic states in our DFT code, 3 runs (216 atoms): 27 to 31 s each on one H100.", "HSE06 in our DFT code: both charges' relaxations, the points of both curves, and the searches for lower electronic states (216 atoms): 410 s on one H100.", "HSE06 relaxation of the perfect supercell, and band edges in the primitive cell, in our DFT code (216 atoms): 14 s on one H200.", "HSE06 electron–phonon couplings with the band edges in our DFT code (216 atoms): 137 s on one H100.", "DD-r²SCAN in our DFT code: both charges' relaxations, the points of both curves, and the searches for lower electronic states (216 atoms): 408 s on one H100.", "DD-r²SCAN relaxation of the perfect supercell, and band edges in the primitive cell, in our DFT code (216 atoms): 19 s on one H200.", "HISS in our DFT code: both charges' relaxations, the points of both curves, and the searches for lower electronic states (216 atoms): 306 s on one H100.", "HISS relaxation of the perfect supercell, and band edges in the primitive cell, in our DFT code (216 atoms): 27 s on one H200.", "r²SCAN in our DFT code: both charges' relaxations, the points of both curves, and the searches for lower electronic states (216 atoms): 1,515 s on 32 vCPUs (Intel Xeon 6975P-C).", "r²SCAN relaxation of the perfect supercell, and band edges in the primitive cell, in our DFT code (216 atoms): 22 s on 32 vCPUs (AMD EPYC)."]}